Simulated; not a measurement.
{"formula": "BaCaAg2P2", "space_group": "P-3m1", "property": "Seebeck coefficient against doping and temperature", "of": {"carriers": "holes"}, "method": {"name": "Boltzmann equation at a constant relaxation time, on HSE06's bands with spin–orbit coupling, as our own script fitted them to its levels and r²SCAN's", "program": "The DFT code and BoltzTraP2 26.3.1", "known_error": "In our tests on 16 doped crystals with gaps under 1 eV in r²SCAN, it missed 66 measured coefficients by 20 μV/K in the median, and nine in ten by under 70. Our checks add no k-points between the lines that a note describes, so a value can occasionally be off by several times what they show, above all where many bands cross near an edge, as in a supercell."}, "notes": ["The undoped values hang on the gap, and the coefficient above all on the assumption that electrons and holes have the same relaxation time. At 300 K they hold only for a perfect crystal, since a real one's defects can outnumber so few carriers.", "Each mass is that of one parabolic band with as many holes and the same conductivity or Seebeck coefficient. Those are of the holes alone, and count the undoped crystal's own among them.", "The values without an axis are for grains of all orientations side by side.", "While one sign of carrier conducts, the coefficient depends on how the relaxation time changes with energy, and not on its length. The second set of values has scattering in proportion to the density of states, which in doped crystals missed measurements by more, nearly always falling short, and sometimes had the wrong sign.", "The highest power factor is sought among the dopings of 10¹⁷ to 10²¹ per cm³ that give the coefficient the carriers' own sign, and leave the Fermi level within 0.5 eV of the gap.", "Doping only moves the Fermi level in the static crystal's bands, which is crude at 10²¹ per cm³. Phonon drag and polarons are left out, and whether the crystal can be so doped or so heated isn't calculated."], "caution": "Some of these results are doubtful; see the notes after them.", "structure": {"cell": {"a": 4.416, "c": 8.282}, "sites": [["Ba", "1a", 0, 0, 0], ["Ca", "1b", 0, 0, 0.5], ["Ag", "2d", "1/3", "2/3", 0.2839], ["P", "2d", "1/3", "2/3", 0.7288]], "relaxed_in": "r²SCAN", "starting_structure": "a calculated one from the Alexandria database"}, "values": {"net_doping_per_cm3": [1e+18, 1e+19, 1e+20, 1e+21], "seebeck_coefficient_microvolt_per_K": {"300 K": [376, 191, 58, null], "600 K": [448, 277, 112, null], "900 K": [222, 306, 155, null]}, "seebeck_coefficient_with_scattering_by_density_of_states_microvolt_per_K": {"300 K": [305, 139, 28, null], "600 K": [402, 218, 62, null], "900 K": [334, 260, 95, null]}, "seebeck_coefficient_by_axis_microvolt_per_K": {"a": {"300 K": [376, 192, 59, null], "600 K": [451, 278, 113, null], "900 K": [241, 310, 157, null]}, "c": {"300 K": [371, 186, 54, null], "600 K": [410, 267, 97, null], "900 K": [50, 261, 125, null]}}, "conductivity_over_relaxation_time_1e18_per_ohm_m_s": {"300 K": [0.13, 1.3, 11, null], "600 K": [0.13, 1.2, 11, null], "900 K": [0.44, 1.2, 10, null]}, "conductivity_over_relaxation_time_by_axis_1e18_per_ohm_m_s": {"a": {"300 K": [0.17, 1.7, 16, null], "600 K": [0.18, 1.6, 15, null], "900 K": [0.59, 1.7, 14, null]}, "c": {"300 K": [0.034, 0.33, 2.8, null], "600 K": [0.033, 0.3, 2.6, null], "900 K": [0.13, 0.29, 2.2, null]}}, "undoped_seebeck_coefficient_microvolt_per_K": {"300 K": 476, "600 K": 248, "900 K": 166}, "undoped_seebeck_coefficient_with_scattering_by_density_of_states_microvolt_per_K": {"300 K": 902, "600 K": 482, "900 K": 336}, "undoped_seebeck_coefficient_by_axis_microvolt_per_K": {"a": {"300 K": 571, "600 K": 287, "900 K": 189}, "c": {"300 K": -120, "600 K": -37, "900 K": -26}}, "undoped_conductivity_over_relaxation_time_1e18_per_ohm_m_s": {"300 K": 5.2e-05, "600 K": 0.035, "900 K": 0.39}, "undoped_conductivity_over_relaxation_time_by_axis_1e18_per_ohm_m_s": {"a": {"300 K": 6.8e-05, "600 K": 0.046, "900 K": 0.53}, "c": {"300 K": 2.2e-05, "600 K": 0.013, "900 K": 0.13}}, "undoped_carriers_of_each_sign_per_cm3": {"300 K": 300000000000000.0, "600 K": 2.2e+17, "900 K": 2.6e+18}, "fermi_level_below_the_valence_band_top_eV": {"300 K": [-0.04, 0.03, 0.19, null], "600 K": [-0.14, -0.02, 0.17, null], "900 K": [-0.18, -0.08, 0.14, null]}, "conductivity_mass_in_electron_masses": {"300 K": [0.22, 0.22, 0.25, null], "600 K": [0.23, 0.24, 0.26, null], "900 K": [0.25, 0.25, 0.28, null]}, "seebeck_mass_in_electron_masses": {"300 K": [0.4, 0.41, 0.43, null], "600 K": [0.42, 0.42, 0.44, null], "900 K": [0.44, 0.44, 0.46, null]}, "highest_power_factor_over_relaxation_time_1e10_W_per_m_K2_s": {"300 K": 5.1, "600 K": 14, "900 K": 25}, "doping_at_that_power_factor_per_cm3": {"300 K": 2e+19, "600 K": 7e+19, "900 K": 1e+20}, "seebeck_coefficient_at_that_power_factor_microvolt_per_K": {"300 K": 132, "600 K": 134, "900 K": 136}, "gap_of_these_bands_eV": 0.55}, "ground_state": {"method": "r²SCAN", "program": "dft", "energy_above_hull_meV_per_atom": 11, "magnetic_order": "none"}, "notes_on_the_results": {"notes": ["The bands are r²SCAN's, corrected by a fit to HSE06's own levels at 42 k-points. Near the edges the fit misses a point that is left out of it by about 4 meV, on average.", "The bands have a gap of 0.55 eV, against a gap of 0.25 eV in r²SCAN with spin–orbit coupling.", "Within 0.3 eV of their top, the valence bands have maxima at Γ (one valley) and at Γ (one valley, 0.02 eV lower).", "The sums count the calculated bands' states within 1.2 eV of the band edges, with BoltzTraP2's limit on the Fermi function's argument (fd._FD_XMAX) set to 60. For the second set, our script finds the mean squared velocity at each energy in bins of 0.005 meV, on up to eight randomly shifted k-meshes.", "BoltzTraP2 interpolated the bands from 403 k-points that symmetry leaves distinct, and misses further points near the edges by about 2 meV. The crystal's lattice planes lie up to 8.3 Å apart, so each k-point near a band edge was put on a line of 20 across the zone, at right angles to those planes. As a check, the sums were repeated with lines of half as many, and with a Fourier series that is smoother from one line to the next, each time with other random shifts. That changes the given tables of Seebeck coefficients and conductivities by 1% or less, with a coefficient's size taken as at least 86 μV/K and at most 500.", "The undoped crystal's own electrons and holes change the coefficient by 10 μV/K or more up to 10¹⁸ per cm³ at 600 K and up to 10¹⁹ at 900 K, and the second set's often at heavier doping and lower temperature too. Those values hang on the gap, and on giving electrons and holes the same relaxation time.", "A null Seebeck coefficient at one doping is where the Fermi level would lie over 0.5 eV beyond the gap, which wasn't calculated.", "The remaining notes are on the crystal's structure and ground state.", "In r²SCAN, a gap as narrow as this crystal's is often half the real one, or less."]}, "run_times": {"this_property": ["r²SCAN+SOC single point with band energies, 3 runs (6 atoms, 196 k-points): from 7 s (bands at 25 k-points) to 18 s (bands at 123 k-points) on 16 vCPUs (AMD EPYC), summing to 37 s.", "r²SCAN+SOC single point with band energies, 2 runs (6 atoms, 196 k-points): 20 s (bands at 9 k-points) and 21 s (bands at 12 k-points) on 4 vCPUs.", "Gaussian-process model of a hybrid's correction to the bands, 3 runs: 1 s each on 4 vCPUs (AMD EPYC), summing to 3 s.", "HSE06+SOC single point with band energies, 2 runs (6 atoms, 75 k-points, light settings): 59 s (bands at 12 k-points) and 63 s (bands at 18 k-points) on 16 vCPUs (AMD EPYC).", "r²SCAN+SOC single point with band energies, 2 runs (6 atoms, 196 k-points, bands at 124 k-points): 16 s each on 16 vCPUs (Intel Xeon).", "BoltzTraP2, band interpolation and Boltzmann transport, 3 runs (6 atoms, 7 bands): from 18 s to 38 s (both of those: 403 irreducible k-points) on 4 vCPUs (AMD EPYC), summing to 83 s.", "BoltzTraP2, band interpolation and search for valleys (6 atoms, 7 bands, 161 irreducible k-points): 10 s on 4 vCPUs (AMD EPYC).", "Together these used 60 vCPU-minutes."]}}